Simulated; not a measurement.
{"formula": "Ca4SbNTe", "space_group": "Cmcm", "property": "refractive index and optical absorption", "method": {"name": "r²SCAN+rVV10 by independent particles, moved to HSE06's gap, without excitons, local fields, phonons or spin–orbit coupling", "program": "dft", "known_error": "In our tests on 54 crystals with direct gaps over 1.2 eV, it missed the refractive index measured below the gap by 3% on average, while Abbe numbers were about a quarter too high, and absorption near the edge was often only half the measured."}, "notes": ["If p, d or f levels of Sb and Te form a band edge, spin–orbit coupling mixes them, which can shrink the spread between polarisations.", "The onsets share the error of HSE06's gap. In our tests on 150 semiconductors to which it gave 1 to 4 eV, HSE06 missed the measured gap by 0.3 eV on average, and was up to about 1 eV too narrow in ionic ones.", "Coordinates of k are in the reciprocal axes of the conventional cell.", "The remaining notes are on the crystal's structure and ground state.", "Without spin–orbit coupling, a narrow gap in r²SCAN+rVV10 of a compound of Sb, Te, Hg or Tl can be too wide as well as too narrow.", "With spin–orbit coupling a gap in r²SCAN+rVV10 is usually too narrow, so it needn't be nearer the real one than the gap without."], "caution": "Some of these results are doubtful; see the notes after them.", "structure": {"cell": {"a": 6.736, "b": 15.875, "c": 6.74}, "sites": [["Ca", "4c", 0, 0.0919, 0.25], ["Ca", "4c", 0, 0.403, 0.25], ["Ca", "8d", 0.25, 0.25, 0], ["Sb", "4c", 0, 0.8916, 0.25], ["N", "4c", 0, 0.2513, 0.25], ["Te", "4c", 0, 0.606, 0.25]], "relaxed_in": "r²SCAN+rVV10", "starting_structure": "a calculated one from the Alexandria database"}, "values": {"refractive_index_at_long_wavelengths": 2.65, "electronic_permittivity": 7.02, "refractive_index_at_589_nm": 3.01, "refractive_index_at_589_nm_by_polarisation": {"along a": 3.05, "along b": 2.94, "along c": 3.04}, "birefringence_at_long_wavelengths": 0.063, "birefringence_at_589_nm": 0.109, "abbe_number": null, "onset_of_direct_absorption_at_1_per_μm_eV": 1.77, "onset_above_band_gap_eV": 0.39, "onset_of_direct_absorption_at_10_per_μm_eV": 2.69, "direct_absorption_at_589_nm_per_μm": 2.7, "efficiency_of_an_ideal_solar_cell_0.5_μm_thick_by_direct_absorption_percent": 19.3}, "ground_state": {"method": "r²SCAN+rVV10", "program": "dft", "energy_above_hull_meV_per_atom": 26, "magnetic_order": "none"}, "notes_on_the_results": {"notes": ["Every transition is moved up by 0.44 eV, which makes the least direct gap 1.75 eV, as in HSE06. The band gap in HSE06 is 1.38 eV, and without phonons nothing is absorbed between the two.", "The transition across r²SCAN+rVV10's least direct gap, at a point near k = (0, 0.47, 0), is allowed: its Kane energy 2|p|²/m is 1.04 eV, as a mean over polarisations (1.5 along a, 0.00 along b and 1.6 along c). That is summed over the 2 transitions within about 0.03 eV of the lowest.", "Some polarisation reaches 1 per μm at 1.76 eV, and at 2.38 eV all of them do, a spread of 0.62 eV. By axis, it is first reached at 1.76 eV along a, 2.38 eV along b and 1.76 eV along c.", "Up to 9 eV, the mean ε₂, smoothed, has a peak of 9.5 at 4.0 eV.", "Light of 589 nm lies above the direct gap, so the index there is the real part of a complex one, which we haven't tested and which can change fast with the wavelength. The mean index rises by 0.2594 from 656 to 486 nm, for an Abbe number of 7.7, which doesn't count, since the crystal absorbs at or near those wavelengths.", "Sunlight (AM1.5G) offers 33.5 mA/cm² above the band gap of 1.38 eV, of which a film 500 nm thick on a mirror, with no reflection at its front, absorbs 19.6 by direct transitions. With only the radiative loss of a perfect absorber with that gap, a film's efficiency would be 19.3%. With so indirect a gap a real film also absorbs with a phonon's help, as silicon does, and could be far more efficient.", "Spin–orbit coupling, which is left out, narrows the least direct gap by 0.12 eV, and may move the onsets by as much."]}, "run_times": {"this_property": ["HSE06 single point with band energies (14 atoms, 48 k-points, bands at 2 k-points): 32 s on 16 vCPUs (AMD EPYC).", "r²SCAN+rVV10 single point with independent-particle optics, 2 runs (14 atoms, 120 k-points): 47 s (1 k-point for the optics, 62 empty bands) and 12 min (106 empty bands) on 4 vCPUs (AMD EPYC).", "Together these used 60 vCPU-minutes."]}}